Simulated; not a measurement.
{"formula": "Ba2Pd2Ge", "space_group": "Fdd2", "property": "relaxed structure and formation energy", "method": {"name": "r²SCAN", "program": "dft", "known_error": "On alloys and other crystals with few anions or none in our tests, it missed measured formation enthalpies by 0.05 eV per atom and volumes by 1.5% on average. Its competing phases and elements may have used any of our builds. Put on one zero, their energies agreed within 0.13 meV per atom in nine of ten, but about one magnetic run in fifty ended in another state."}, "notes": ["A learned potential took the relaxation's first steps, and DFT finished it. No distortion of lower symmetry was looked for, except any that an order of spins or orbitals brings, so the crystal may be unstable against one.", "The hull is built from a list of measured and predicted phases of these elements, in the same method. Most of those were relaxed by a learned potential and then loosely by DFT, which in a few left the potential's cell as it was.", "In our tests the cohesive energies of 22 transition metals missed by 0.4 eV per atom on average, and a compound carries its elements' errors in proportion.", "The formation energy is relative to bcc Ba, fcc Pd (ferromagnetic in r²SCAN, unlike the real metal; the moments lower that metal by about 10 meV per Pd atom) and diamond Ge.", "Our list of phases has no other structure of this formula, so none was compared."], "caution": "Some of these results are doubtful; see the notes after them.", "structure": {"cell": {"a": 10.745, "b": 15.951, "c": 6.13}, "sites": [["Ba", "16b", 0.0816, 0.2012, 0], ["Pd", "16b", 0.0913, 0.1269, 0.4943], ["Ge", "8a", 0, 0, 0.2768]], "relaxed_in": "r²SCAN", "before_relaxation": {"source": "a calculated one, made by putting other elements into a structure from the Materials Project or the Crystallography Open Database and relaxing it with the learned potential PET-OMat", "space_group": "Fdd2", "cell": {"a": 10.792, "b": 16.055, "c": 6.27}, "sites": [["Ba", "16b", 0.0826, 0.2026, 0], ["Pd", "16b", 0.0934, 0.1279, 0.4908], ["Ge", "8a", 0, 0, 0.2827]]}}, "values": {"formation_energy_eV_per_atom": -0.709, "energy_above_hull_meV_per_atom": 19, "cohesive_energy_eV_per_atom": 3.94, "band_gap_eV": 0.0, "states_at_fermi_level_per_eV_per_atom": 0.07, "unenhanced_sommerfeld_coefficient_mJ_per_K2_per_mol_of_atoms": 0.18, "density_g_per_cm3": 7.08, "volume_Å3_per_atom": 26.27, "magnetic_order": "none", "dimensions_of_bonding": 3, "is_polar": true, "nearest_neighbours_Å": {"Pd–Ge": 2.61, "Ba–Pd": 3.23}, "neighbours": {"Ba": "6 Pd at 3.23 to 3.43 Å, 4 Ge at 3.51 to 3.78 Å and 5 Ba (2 at 3.86, 2 at 3.93 and 1 at 3.94 Å)", "Pd": "2 Ge at 2.61 Å (150° apart), 2 Pd at 3.09 Å and 6 Ba at 3.23 to 3.43 Å", "Ge": "4 Pd at 2.61 Å and 8 Ba at 3.51 to 3.78 Å [icosahedron]"}, "lowest_mixture_of_other_formulas": [{"formula": "BaPdGe", "space_group": "P2_13", "share_of_atoms": 0.6, "formation_energy_eV_per_atom": -0.822, "structure_is_by_analogy": true}, {"formula": "BaPd", "space_group": "P6_3/mmc", "share_of_atoms": 0.4, "formation_energy_eV_per_atom": -0.589, "structure_is_from": "the Materials Project"}], "energy_above_that_mixture_meV_per_atom": 19}, "notes_on_the_results": {"notes": ["The states at the Fermi level are averaged over about 0.1 eV. Its bands overlap so little that this average may be what gives it most of them, so they and the Sommerfeld coefficient are only rough.", "The relaxed crystal is itself among the listed phases, one built by analogy with a form of Ca₂Pd₂Ge.", "No lower state came from starting with parallel spins.", "It has no gap, as the valence and conduction bands overlap, by at least 0.14 eV.", "Its bands, in r²SCAN, touch or overlap only slightly, and that functional can close a real gap."]}, "run_times": {"relaxation_and_ground_state": ["r²SCAN single point, 5 runs (10 atoms): from 14 s (45 k-points, spin-polarised) to 40 s (375 k-points) on 4 vCPUs (AMD EPYC), summing to 2.1 min.", "r²SCAN relaxation (10 atoms, 144 k-points, 5 steps): 18 s on 16 vCPUs (AMD EPYC).", "r²SCAN single point with band energies, 2 runs (10 atoms, 192 k-points): 25 s (bands at 160 k-points) and 38 s (bands at 589 k-points) on 16 vCPUs (AMD EPYC).", "r²SCAN single point with band energies (10 atoms, 192 k-points, bands at 11 k-points): 27 s on 4 vCPUs (AMD EPYC).", "Together these used 32 vCPU-minutes."]}}